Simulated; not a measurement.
{"formula": "IrPdGe2", "space_group": "P2_1/m", "property": "orbital make-up of the electronic states", "method": {"name": "r²SCAN, with Löwdin's projections of the states", "program": "our DFT code", "known_error": "In our tests on 61 crystals, our DFT code and VASP agreed within 0.05 eV on a centre and 1 point on a share nine times in ten, but another choice of orbitals often changes a share by 10 to 60% of itself, and typically moves a centre by 0.1 eV, or by 0.3 for an early metal's d and 0.7 for a metal's p."}, "notes": ["Our DFT code projects the states on free atoms' orbitals, made orthogonal by Löwdin's method, and our own script averages over energy, so counts and shares are approximate.", "A shell's centre is the mean energy of the middle 80% of its filled states, over all its element's atoms, and its marks are the means around their 10% and 90% points. Its count includes its share of the bonds, so a formally empty shell has one too.", "Energies are from the Fermi level, and states are counted down to −12 eV, or −17 for Ge 4s and Ge 4p. A shell may have gaps between its marks, so its centre is a mean and needn't be a level. Weight in a distant band can pull a mark far out, and the centre too.", "Densities of states are of both spins, and are converged to about 5%, except beside narrow peaks and in dips. Those at the Fermi level are averaged over about 0.1 eV, so beside a steep edge they take in its tail.", "The rest of the states lies in shells that aren't named, such as most elements' outer s, or in no orbital, as between the atoms. Most metals' empty p shells aren't projected on, so their neighbours' counts and shares take in part of that weight.", "These states are calculated without spin–orbit coupling, which would split Ir 5d."], "caution": "The crystal's structure or ground state is in some doubt; see the notes after the results.", "values": {"filled_shells": {"Ir 5d": {"electrons_per_atom": 8.1, "centre_eV": -3.26, "lower_mark_eV": -6.1, "upper_mark_eV": -1.3}, "Pd 4d": {"electrons_per_atom": 9.2, "centre_eV": -3.82, "lower_mark_eV": -5.7, "upper_mark_eV": -2.1}, "Ge 4s": {"electrons_per_atom": 1.4, "centre_eV": -9.18, "lower_mark_eV": -11.4, "upper_mark_eV": -3.2}, "Ge 4p": {"electrons_per_atom": 2.6, "centre_eV": -4.09, "lower_mark_eV": -7.6, "upper_mark_eV": -1.0}}, "states_at_the_fermi_level_per_eV_per_atom": 0.21, "mean_states_per_eV_per_atom_in_ranges_from_the_fermi_level": {"−1.5 to 0 eV": 0.46, "−0.3 to 0 eV": 0.21, "0 to 0.3 eV": 0.29, "0 to 1.5 eV": 0.29}, "shares_at_the_fermi_level_percent": {"Ge 4p": 40, "Ir 5d": 28, "Pd 4d": 17, "Ge 4s": 8, "the rest": 6}, "states_at_the_fermi_level_per_eV_per_atom_of_its_element": {"Ir 5d": 0.23, "Pd 4d": 0.15, "Ge 4s": 0.034, "Ge 4p": 0.17}}, "structure": {"cell": {"a": 5.572, "b": 3.657, "c": 6.242, "beta": 90.4}, "sites": [["Ir", "2e", 0.0016, 0.25, 0.3001], ["Pd", "2e", 0.5027, 0.25, 0.2], ["Ge", "2e", 0.1745, 0.25, 0.9192], ["Ge", "2e", 0.7045, 0.25, 0.5856]], "relaxed_in": "r²SCAN", "starting_structure": "a calculated one from the Open Quantum Materials Database"}, "ground_state": {"method": "r²SCAN", "program": "our DFT code", "energy_above_hull_meV_per_atom": 0, "magnetic_order": "none"}, "notes_on_the_results": {"notes": ["Within 1.5 eV of the Fermi level the density of states, per eV and atom and averaged over about 0.1 eV, is highest (0.79) at −1.35 eV. Within 1.5 eV of the Fermi level it is lowest (0.20) at −0.10 eV.", "The remaining notes are on the crystal's structure and ground state.", "Learned potentials relaxed some other structures of this formula and put them higher, and DFT didn't calculate them, so one may still be lower."]}, "run_times": {"this_property": ["Our DFT code, r²SCAN single point with density of states (8 atoms, 420 k-points, 2,376-point k-mesh for the density of states): 30 s on 16 vCPUs (AMD EPYC)."]}}